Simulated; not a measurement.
{"formula": "Ru2CrSb", "space_group": "Fm-3m", "property": "Mössbauer parameters", "of": {"nucleus": "99Ru"}, "method": {"name": "r²SCAN", "program": "dft", "known_error": "In our tests its isomer shifts missed 11 measured ones by 0.06 mm/s on average, of a range of 1.9."}, "notes": ["The parameters are for atoms at rest. Velocities are for the γ ray of 89.4 keV. The coupling is eQVzz, for the excited level's tabulated quadrupole moment Q of +231 mb (Stone, IAEA, INDC(NDS)-0833, 2021).", "The hyperfine field rests on the calculated magnetic order, leaves out its orbital and dipolar parts, which can be as large, and isn't given as a value. In our tests on two oxides, with parallel spins, it was 0.9 and 2.9 times the measured one.", "The isomer shift is against Ru metal, from the density at the nucleus by a straight line that is fitted to the measured shifts of 11 sites. Four of those are complex ions, which we calculated in salts of our own choice. We haven't compared this nucleus's calculated couplings with measured ones.", "Spin–orbit coupling is left out, which can move the gradients at and beside Sb. In our tests it moved some heavy elements' by next to nothing, and Bi's in Bi₂Se₃ by over half.", "The gradients are those of the magnetic state, whose order, uneven filling of the orbitals or slight distortion can give a site a gradient or an asymmetry that the structure's symmetry forbids.", "The remaining notes are on the crystal's structure and ground state.", "r²SCAN puts the magnetic metals Cr, Fe and Co too low in energy beside many of their compounds, so one that has been made can seem unstable, most of all where that element is among its competing phases.", "r²SCAN can give a metal moments that are too large, or that the real one lacks, and can choose the wrong order."], "caution": "The crystal's structure or ground state is in some doubt; see the notes after the results.", "values": {"sites": {"Ru": {"isomer_shift_mm_per_s": -0.6, "quadrupole_coupling_mm_per_s": 0.11, "Vzz_1e21_V_per_m2": 1.4, "asymmetry": 0, "Vzz_axis": "along ⟨111⟩ (along its bonds to Cr and Sb)", "contact_hyperfine_field_T": null}}}, "structure": {"cell": {"a": 6.208}, "sites": [["Ru", "8c", 0.25, 0.25, 0.25], ["Cr", "4a", 0, 0, 0], ["Sb", "4b", 0.5, 0.5, 0.5]], "relaxed_in": "r²SCAN", "starting_structure": "a calculated one from the Alexandria database"}, "ground_state": {"method": "r²SCAN", "program": "dft", "energy_above_hull_meV_per_atom": 4, "magnetic_order": "antiferromagnetic"}, "notes_on_the_results": {"notes": ["At Ru the calculation gives a contact hyperfine field of size 2.2 T.", "By Löwdin's projections, Ru's d orbitals hold 7.63 electrons, and dxy + dx²−y² − (dxz + dyz)/2 − dz² is +0.04, with z along the axis of Vzz. These counts move charge from anions to cations, so they compare only between sites with like neighbours, and to about 0.03 electron. A positive imbalance makes Vzz more positive, but uneven p orbitals, which aren't counted, often outweigh it.", "The structure's symmetry would allow no gradient at Ru, but the magnetic order, or a distortion too slight to be shown, breaks that symmetry.", "The remaining notes are on the crystal's structure and ground state.", "In its magnetic order, a distortion strains the crystal by up to 0.2% and shifts atoms by up to 0.03 Å, which is averaged out in the structure that is given."]}, "run_times": {"this_property": ["r²SCAN single point with electric field gradients, 2 runs (8 atoms, spin-polarised): 40 s (1,728 k-points) and 73 s (4,000 k-points) on 16 vCPUs (AMD EPYC).", "r²SCAN single point (8 atoms, 864 k-points, spin-polarised): 22 s on 16 vCPUs (AMD EPYC).", "Together these used 36 vCPU-minutes."]}}